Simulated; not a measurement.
{"formula": "La5AuIn4", "space_group": "P4/mmm", "property": "relaxed structure and formation energy", "method": {"name": "r²SCAN", "program": "dft", "known_error": "On alloys and other crystals with few anions or none in our tests, it missed measured formation enthalpies by 0.05 eV per atom and volumes by 1.5% on average. Its competing phases and elements may have used any of our builds. Put on one zero, their energies agreed within 0.13 meV per atom in nine of ten, but about one magnetic run in fifty ended in another state."}, "notes": ["The values with spin–orbit coupling rest on a further run, with no atom moved and the spins started along c. All the others leave it out.", "The hull is built from a list of measured and predicted phases of these elements, in the same method. Most of those were relaxed by a learned potential and then loosely by DFT, which in a few left the potential's cell as it was.", "In our tests the cohesive energies of 22 transition metals missed by 0.4 eV per atom on average, and a compound carries its elements' errors in proportion.", "The states at the Fermi level are averaged over about 0.1 eV.", "A label such as La1 counts that element's sites, in the structure's order.", "The formation energy is relative to double hcp La, fcc Au and tetragonal In.", "Our list of phases has no other structure of this formula, so none was compared."], "caution": "Some of these results are doubtful; see the notes after them.", "values": {"formation_energy_eV_per_atom": -0.674, "energy_above_hull_meV_per_atom": 34, "cohesive_energy_eV_per_atom": 3.94, "band_gap_eV": 0.0, "states_at_fermi_level_per_eV_per_atom": 0.73, "unenhanced_sommerfeld_coefficient_mJ_per_K2_per_mol_of_atoms": 1.73, "density_g_per_cm3": 7.46, "volume_Å3_per_atom": 30.08, "magnetic_order": "ferrimagnetic", "kind_of_order_is_decided_in_this_method": false, "net_moment_μB_per_formula_unit": 0.4, "formation_energy_with_spin_orbit_eV_per_atom": -0.681, "band_gap_with_spin_orbit_eV": 0.0, "states_at_fermi_level_with_spin_orbit_per_eV_per_atom": 0.78, "dimensions_of_bonding": 3, "is_polar": false, "nearest_neighbours_Å": {"La–Au": 3.26, "La–In": 3.44}, "neighbours": {"La1": "8 In at 3.45 Å and 4 La at 3.75 Å [cuboctahedron]", "La2": "8 In at 3.45 Å and 4 La at 3.75 Å [cuboctahedron]", "La3": "4 Au at 3.26 Å, 4 In at 3.44 Å and 5 La (4 at 3.75 and 1 at 3.79 Å)", "Au": "8 La at 3.26 Å [cube]", "In1": "8 La at 3.45 Å", "In2": "8 La (4 at 3.44 and 4 at 3.45 Å)"}, "shortest_distances_of_other_pairs_Å": {"Au–Au": 3.75, "In–In": 3.75}, "lowest_mixture_of_other_formulas": [{"formula": "LaIn", "space_group": "I4/mmm", "share_of_atoms": 0.8, "formation_energy_eV_per_atom": -0.66, "structure_is_from": "our own calculations"}, {"formula": "LaAu", "space_group": "Cmcm", "share_of_atoms": 0.2, "formation_energy_eV_per_atom": -0.9, "structure_is_from": "the Materials Project"}], "energy_above_that_mixture_meV_per_atom": 34}, "structure": {"cell": {"a": 3.749, "c": 21.404}, "sites": [["La", "1a", 0, 0, 0], ["La", "2g", 0, 0, 0.2059], ["La", "2g", 0, 0, 0.4116], ["Au", "1d", 0.5, 0.5, 0.5], ["In", "2h", 0.5, 0.5, 0.1029], ["In", "2h", 0.5, 0.5, 0.309]], "relaxed_in": "r²SCAN", "before_relaxation": {"source": "a calculated one from the Alexandria database", "space_group": "P4/mmm", "cell": {"a": 3.779, "c": 21.067}, "sites": [["La", "1a", 0, 0, 0], ["La", "2g", 0, 0, 0.2049], ["La", "2g", 0, 0, 0.4109], ["Au", "1d", 0.5, 0.5, 0.5], ["In", "2h", 0.5, 0.5, 0.1026], ["In", "2h", 0.5, 0.5, 0.3081]]}}, "notes_on_the_results": {"notes": ["DFT reaches this structure both by itself and after a learned potential has taken the relaxation's first steps. No distortion of lower symmetry was looked for, except any that an order of spins or orbitals brings, so the crystal may be unstable against one.", "The magnetic order is undecided, since the lowest states are too close to rank with confidence. DFT often gives a metal weak moments that the real one lacks, so this one's may not be real."]}, "run_times": {"relaxation_and_ground_state": ["The learned potential PET-MAD, first guess at the structure, which DFT may not use (10 atoms): 9 s on 4 vCPUs (AMD EPYC).", "r²SCAN single point, 11 runs: from 11 s (10 atoms, 100 k-points, light settings) to 1.9 min (20 atoms, 50 k-points, spin-polarised, light settings) on 4 vCPUs (AMD EPYC), summing to 6.8 min.", "r²SCAN single point, 3 runs (spin-polarised): from 26 s (10 atoms, 507 k-points) to 50 s (20 atoms, 81 k-points, light settings) on 16 vCPUs (AMD EPYC), summing to 2.0 min.", "r²SCAN relaxation (10 atoms, 128 k-points, spin-polarised, 6 steps): 37 s on 16 vCPUs (AMD EPYC).", "r²SCAN relaxation (10 atoms, 50 k-points, spin-polarised, 2 steps): 24 s on 4 vCPUs (AMD EPYC).", "r²SCAN single point with band energies (10 atoms, 507 k-points, bands at 96 k-points, spin-polarised): 43 s on 16 vCPUs (AMD EPYC).", "r²SCAN single point with density of states (10 atoms, 98 k-points, 784-point k-mesh for the density of states, spin-polarised): 31 s on 16 vCPUs (AMD EPYC).", "r²SCAN+SOC single point with density of states (10 atoms, 98 k-points, 784-point k-mesh for the density of states): 91 s on 16 vCPUs (AMD EPYC).", "Together these used 1.9 vCPU-hours."]}}